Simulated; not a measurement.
{"formula": "Sc6CoTe2", "space_group": "P-62m", "property": "altermagnetism and spin splitting", "method": {"name": "r²SCAN", "program": "dft", "known_error": "Its classing of a given order agreed with a second analysis for all 137 antiferromagnets in our tests, so it is as sure as the calculated order and structure."}, "notes": ["In the calculated order, spins are opposed in half of the Co–Co pairs at 3.79 Å. The real crystal's pattern can be another.", "The values leave out spin–orbit coupling.", "The remaining notes are on the crystal's structure and ground state.", "r²SCAN can give a metal moments that are too large, or that the real one lacks, and can choose the wrong order."], "caution": "The crystal's structure or ground state is in some doubt; see the notes after the results.", "values": {"is_altermagnet": false, "largest_spin_moment_within_a_sphere_μB": 1.12}, "structure": {"cell": {"a": 7.714, "c": 3.793}, "sites": [["Sc", "3f", 0.3906, 0, 0], ["Sc", "3g", 0.7663, 0, 0.5], ["Co", "1a", 0, 0, 0], ["Te", "2d", "1/3", "2/3", 0.5]], "relaxed_in": "r²SCAN", "starting_structure": "a calculated one from the Materials Project"}, "ground_state": {"method": "r²SCAN", "program": "dft", "energy_above_hull_meV_per_atom": 0, "magnetic_order": "antiferromagnetic"}, "notes_on_the_results": {"notes": ["It isn't an altermagnet, since a translation takes one spin's atoms to the other's, which makes the two spins' bands the same at every k-point. None of the orders that were searched is one.", "The remaining notes are on the crystal's structure and ground state.", "In its magnetic order, a distortion shifts atoms by up to 0.07 Å, which is averaged out in the structure that is given."]}}